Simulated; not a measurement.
{"formula": "La3Sc2Ge3", "space_group": "P6_3/mcm", "property": "electric field gradients and quadrupole couplings", "method": {"name": "r²SCAN", "program": "dft", "known_error": "In our tests on 74 crystals, none a known magnet or with a U, 83 quadrupole couplings lay typically 10% from the measured ones, but small ones can be far off, and in four salts with nearly degenerate d orbitals Fe's Mössbauer splittings were mostly 1.6 to 3 times too large."}, "notes": ["The gradients are those of the magnetic state, whose order, uneven filling of the orbitals or slight distortion can give a site a gradient or an asymmetry that the structure's symmetry forbids.", "The remaining notes are on the crystal's structure and ground state.", "r²SCAN can give a metal moments that are too large, or that the real one lacks, and can choose the wrong order."], "caution": "Some of these results are doubtful; see the notes after them.", "values": {"sites": null}, "structure": {"cell": {"a": 8.766, "c": 6.329}, "sites": [["La", "6g", 0.2628, 0, 0.25], ["Sc", "4d", "1/3", "2/3", 0], ["Ge", "6g", 0.6081, 0, 0.25]], "relaxed_in": "r²SCAN", "starting_structure": "a calculated one from the Alexandria database"}, "ground_state": {"method": "r²SCAN", "program": "dft", "energy_above_hull_meV_per_atom": 114, "magnetic_order": "ferromagnetic", "kind_of_order_is_decided_in_this_method": false}, "notes_on_the_results": {"notes": ["The gradients are for atoms at rest. Vzz is the tensor's principal value of largest size, in 10²¹ V/m², and η its asymmetry. C_Q is the size of eQVzz/h, for ⁴⁵Sc, which has spin 7/2 and Q = −220 mb (Stone, IAEA, INDC(NDS)-0833, 2021). None is given as a value, since a gradient at Sc didn't settle.", "The gradient at Sc didn't settle, since its Vzz of about −0.58 changes by 0.26 on a coarser mesh of k-points.", "Vzz at other sites: La −9.40, Ge −6.50.", "At another element's site that isn't called unsure, a coarser mesh of k-points may change the gradient by up to a quarter, or by 0.04 × 10²¹ V/m² where it is small.", "The remaining notes are on the crystal's structure and ground state.", "The magnetic order is undecided, since the lowest states are too close to rank with confidence."]}, "run_times": {"this_property": ["r²SCAN single point with electric field gradients, 2 runs (16 atoms, spin-polarised): 54 s (288 k-points) and 3.0 min (640 k-points) on 16 vCPUs (Intel Xeon)."]}}